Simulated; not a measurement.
{"formula": "BaCa2F8", "space_group": "C2/m", "property": "lattice thermal conductivity", "of": {"temperature_K": 300}, "method": {"name": "harmonic phonons by finite displacements in r²SCAN", "program": "Our DFT code for the forces and phonopy 4.13 for the interpolation, with our own scripts for the force constants and sums", "known_error": "In our tests of r²SCAN, 11 of 136 crystals with a measured structure had an imaginary mode, and in 7 crystals whose lowest mode was at 20i to 73i cm⁻¹, VASP's lay within 9 cm⁻¹ of it."}, "notes": ["Wavevectors q are in the reciprocal axes of the conventional cell. After ≡ comes the shortest equivalent one.", "The remaining notes are on the crystal's structure and ground state.", "The gap of a halide in r²SCAN is typically 25 to 35% too narrow, by our tests."], "caution": "Some of these results are doubtful; see the notes after them.", "structure": {"cell": {"a": 6.823, "b": 11.217, "c": 4.233, "beta": 90.22}, "sites": [["Ba", "2a", 0, 0, 0], ["Ca", "4h", 0, 0.2863, 0.5], ["F", "4g", 0, 0.2399, 0], ["F", "4i", 0.4325, 0, 0.8631], ["F", "8j", 0.2071, 0.1208, 0.4954]], "relaxed_in": "r²SCAN", "starting_structure": "a calculated one from the Alexandria database"}, "values": {"conductivity_W_per_m_K": null}, "ground_state": {"method": "r²SCAN", "program": "our DFT code", "energy_above_hull_meV_per_atom": 87, "magnetic_order": "none"}, "notes_on_the_results": {"notes": ["No conductivity was calculated, since the Boltzmann equation needs every phonon to be real.", "There are imaginary modes at 6 of the 6 wavevectors that were calculated. The lowest calculated mode is 122i cm⁻¹ at the zone-boundary point q = (1, 0, 0) ≡ (0, 1, 0). It has 89% of its kinetic energy on F and 11% on Ca. F moves furthest. So the crystal would distort at 0 K, unless zero-point motion prevents it. Heat can make such a structure stable, which harmonic phonons can't show."]}, "run_times": {"this_property": ["Our DFT code, r²SCAN single point (11 atoms, 192 k-points): 15 s on 4 vCPUs (AMD EPYC).", "Our DFT code, r²SCAN single point, 89 runs: from 6 s (11 atoms, 192 k-points) to 21 s (22 atoms, 96 k-points) on 16 vCPUs (AMD EPYC), summing to 22 min.", "Our DFT code, r²SCAN DFPT permittivity and Born charges with their ground state (11 atoms, 144 k-points, further k-points of its own for the field's response): 19 s on 16 vCPUs (AMD EPYC).", "phonopy, phonon spectrum and thermal properties from given force constants (11 atoms): 3 s on 4 vCPUs (AMD EPYC).", "phonopy, phonon density of states from given force constants (11 atoms): 2 s on 4 vCPUs (AMD EPYC).", "Together these used 5.9 vCPU-hours."]}}